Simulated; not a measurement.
{"formula": "LaIrP2", "space_group": "R-3m", "property": "electric field gradients and quadrupole couplings", "method": {"name": "r²SCAN", "program": "dft", "known_error": "These runs use's own PAW data, which differ from the ground state's."}, "notes": ["The gradients are for atoms at rest. Vzz is the tensor's principal value of largest size. A coupling is the size of eQVzz/h, for the isotope's tabulated quadrupole moment Q (Stone, IAEA, INDC(NDS)-0833, 2021).", "Spin–orbit coupling is left out, which can move the gradients at and beside Ir. In our tests it moved some heavy elements' by next to nothing, and Bi's in Bi₂Se₃ by over half."], "caution": "Some of these results are doubtful; see the notes after them.", "structure": {"cell": {"a": 3.925, "c": 16.82}, "sites": [["La", "3a", 0, 0, 0], ["Ir", "3b", 0, 0, 0.5], ["P", "6c", 0, 0, 0.2242]], "relaxed_in": "r²SCAN", "starting_structure": "a calculated one from the Alexandria database"}, "values": {"sites": {"La": {"Vzz_1e21_V_per_m2": 5.9, "asymmetry": 0.0, "isotope": "139La", "quadrupole_coupling_size_MHz": 29.4, "highest_NQR_line_MHz": 6.29}, "Ir": {"Vzz_1e21_V_per_m2": 7.36, "asymmetry": 0.0, "Vzz_axis": "along c", "isotope": "191Ir", "quadrupole_coupling_size_MHz": 145, "highest_NQR_line_MHz": 72.6}, "P": {"Vzz_1e21_V_per_m2": -0.98, "asymmetry": 0.0}}}, "ground_state": {"method": "r²SCAN", "program": "dft", "energy_above_hull_meV_per_atom": 78, "magnetic_order": "none"}, "notes_on_the_results": {"notes": ["By Löwdin's projections in the DFT code, Ir's d orbitals hold 7.98 electrons, and dxy + dx²−y² − (dxz + dyz)/2 − dz² is −0.20, with z along the axis of Vzz. These counts move charge from anions to cations, so they compare only between sites with like neighbours, and to about 0.03 electron. A positive imbalance makes Vzz more positive, but uneven p orbitals, which aren't counted, often outweigh it.", "The gradient at Ir is less sure than the known error says.", "At La and P, a coarser mesh of k-points may change the gradient by up to a quarter, or by 0.04 × 10²¹ V/m² where it is small.", "The remaining notes are on the crystal's structure and ground state.", "The ground state's bands, in r²SCAN, touch or overlap only slightly, and that functional can close a real gap."]}, "run_times": {"this_property": ["r²SCAN single point with electric field gradients (4 atoms, 16,384 k-points): 75 s on 4 vCPUs (Intel Xeon).", "r²SCAN single point with electric field gradients on a coarser k-mesh as a check (4 atoms, 5,292 k-points): 30 s on 4 vCPUs (Intel Xeon).", "r²SCAN single point (4 atoms, 2,916 k-points): 17 s on 4 vCPUs (AMD EPYC).", "Together these used 8.1 vCPU-minutes."]}}